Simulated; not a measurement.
{"formula": "Sc3HfIr4", "space_group": "I4/mmm", "property": "Mössbauer parameters", "of": {"nucleus": "193Ir"}, "method": {"name": "r²SCAN", "program": "dft", "known_error": "These runs use's own PAW data, which differ from the ground state's."}, "notes": ["Spin–orbit coupling is left out, which can move the gradients at and beside Hf and Ir. In our tests it moved some heavy elements' by next to nothing, and Bi's in Bi₂Se₃ by over half."], "structure": {"cell": {"a": 4.624, "c": 12.605}, "sites": [["Sc", "2a", 0, 0, 0], ["Sc", "4e", 0, 0, 0.2483], ["Hf", "2b", 0, 0, 0.5], ["Ir", "8g", 0, 0.5, 0.1241]], "relaxed_in": "r²SCAN", "starting_structure": "a calculated one from the Alexandria database"}, "values": {"sites": {"Ir": {"isomer_shift_mm_per_s": 1.2, "quadrupole_splitting_mm_per_s": -0.98, "Vzz_1e21_V_per_m2": -6.28, "asymmetry": 0.21, "Vzz_axis": "along c"}}}, "ground_state": {"method": "r²SCAN", "program": "dft", "energy_above_hull_meV_per_atom": 12, "magnetic_order": "none"}, "notes_on_the_results": {"notes": ["The parameters are for atoms at rest. Velocities are for the γ ray of 73 keV. The splitting has the sign of eQVzz, for the ground level's tabulated quadrupole moment Q of +751 mb (Stone, IAEA, INDC(NDS)-0833, 2021).", "At Ir, a coarser mesh of k-points changes the quadrupole splitting by 0.06 mm/s.", "By Löwdin's projections in the DFT code, Ir's d orbitals hold 8.10 electrons, and dxy + dx²−y² − (dxz + dyz)/2 − dz² is +0.06, with z along the axis of Vzz. These counts move charge from anions to cations, so they compare only between sites with like neighbours, and to about 0.03 electron. A positive imbalance makes Vzz more positive, but uneven p orbitals, which aren't counted, often outweigh it.", "The isomer shift is against Ir metal, from the density at the nucleus by a straight line that is fitted to the measured shifts of 7 sites. So few sites make the known error itself unsure, and five of them are complex ions, which we calculated in salts of our own choice."]}, "run_times": {"this_property": ["r²SCAN single point with electric field gradients (8 atoms, 3,087 k-points): 83 s on 4 vCPUs (Intel Xeon).", "r²SCAN single point with electric field gradients on a coarser k-mesh as a check (8 atoms, 1,600 k-points): 2.2 min on 4 vCPUs (Intel Xeon).", "r²SCAN single point (8 atoms, 800 k-points): 17 s on 4 vCPUs (AMD EPYC).", "Together these used 16 vCPU-minutes."]}}